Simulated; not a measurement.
{"formula": "K2Li2ThS4", "space_group": "C2/m", "property": "spin–orbit splittings at the band edges", "method": {"name": "r²SCAN with spin–orbit coupling", "program": "dft", "known_error": "In our tests on 11 semiconductors with no atom heavier than tellurium, r²SCAN's split-off energies were typically 5% under the measured ones (in Carrier and Wei, arXiv:cond-mat/0403409), while its gaps are usually too narrow, and its spin splittings have had only one test against measurement (Sakano et al., arXiv:1205.3005)."}, "notes": ["The bands, and so the gap, were made self-consistent with spin–orbit coupling, with no atom moved.", "The crystal has an inversion, which with time reversal keeps every level twofold, so no band's spins are split.", "Coordinates of k are in the reciprocal axes of the conventional cell.", "The remaining notes are on the crystal's structure and ground state.", "The gap in r²SCAN is typically 20 to 30% too narrow, by our tests."], "structure": {"cell": {"a": 14.983, "b": 4.152, "c": 7.537, "beta": 110.73}, "sites": [["K", "4i", 0.1395, 0, 0.5646], ["Li", "4i", 0.3158, 0, 0.0108], ["Th", "2a", 0, 0, 0], ["S", "4i", 0.1981, 0, 0.1693], ["S", "4i", 0.4814, 0, 0.2351]], "relaxed_in": "r²SCAN", "starting_structure": "a calculated one from the Alexandria database"}, "values": {"r²SCAN_gap_without_the_coupling_eV": 3.05, "r²SCAN_gap_with_the_coupling_eV": 3.05, "valence_top_at": "zone-boundary point k = (1, 0, 0)", "conduction_bottom_at": "zone-boundary point k = (1, 0, 0)", "valence_spin_splitting_meV": 0, "valence_spin_splitting_coefficient_α_eV_Å": 0, "conduction_spin_splitting_meV": 0, "conduction_spin_splitting_coefficient_α_eV_Å": 0}, "ground_state": {"method": "r²SCAN", "program": "dft", "energy_above_hull_meV_per_atom": 20, "magnetic_order": "none"}, "notes_on_the_results": {"notes": ["Without the coupling, neither edge is a threefold level that lies clear of the other bands, so no split-off energy is given."]}, "run_times": {"this_property": ["r²SCAN+SOC single point with band energies (9 atoms, 48 k-points, with a search for the band edges over many further k-points): 17 s on 16 vCPUs (Intel Xeon)."]}}